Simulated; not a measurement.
{"formula": "TiMoSi", "space_group": "Pnma", "property": "Bader charges", "method": {"name": "r²SCAN, with Bader's analysis of the density", "program": "our DFT code", "known_error": "In our tests on over 100 crystals, our DFT code's and VASP's mean charges of an element differed by 0.01 e in the median, and by about 0.3 e at most, in perchlorates, where our DFT code's match a calculation with all the electrons."}, "notes": ["A Bader charge is not an oxidation state: in a salt it's usually smaller, and in an alloy it also counts how the atoms share the space.", "Our own script averages the atoms' charges, and gives any maximum of the density on a bond between two like atoms of a non-metal or metalloid to those atoms.", "Electrons between the atoms, as in an electride, count as an atom's unless the density has a maximum there."], "values": {"mean_charges_e": {"Ti": 1.32, "Mo": -0.17, "Si": -1.16}, "mean_basin_volumes_Å3": {"Ti": 10.6, "Mo": 17.2, "Si": 17.6}}, "structure": {"cell": {"a": 6.724, "b": 3.352, "c": 8.053}, "sites": [["Ti", "4c", 0.0476, 0.25, 0.1678], ["Mo", "4c", 0.1354, 0.25, 0.5647], ["Si", "4c", 0.2487, 0.25, 0.8617]], "relaxed_in": "r²SCAN", "starting_structure": "a calculated one from the Alexandria database"}, "ground_state": {"method": "r²SCAN", "program": "our DFT code", "energy_above_hull_meV_per_atom": 0, "magnetic_order": "none"}, "run_times": {"this_property": ["Our DFT code, r²SCAN single point with Bader charges (12 atoms, 480 k-points): 35 s on 4 vCPUs (AMD EPYC)."]}}